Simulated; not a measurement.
{"material": "amorphous Hf₀.₇Ga₀.₃O₁.₁₃N₀.₄₈ on GaN", "family": "amorphous insulators on GaN and silicon carbide", "design": {"channel": "GaN", "host": "Hf", "guest": "Ga", "share": 0.3, "nitrogen": 0.3}, "what": "one cell of amorphous Hf₀.₇Ga₀.₃O₁.₁₃N₀.₄₈", "formula": "Ga12Hf29N20O46", "method": "Quenched from the melt with the learned potential PET-MAD, which also gave the vibrations, and relaxed with its cell in r²SCAN (our DFT code). The gap with vibrations is from one snapshot, so its difference from the gap at rest is noisy. A gap is at Γ. It passes over one filled level for every 20 anions, and up to as many empty ones that are spread over fewer than ten atoms. The optical permittivity is from r²SCAN in VASP.", "check_against_measurements": {"summary": "Barriers for holes were compared with 18 photoemission values from three groups, mostly of simple oxides on GaN. A change of insulator within one group's values was 0.63 eV off, against 1.03 eV for predicting no change, but among the metal oxides alone it was hardly better than predicting no change. Barriers for electrons failed the same check (1.6 eV off, no better than no change), and oxynitrides, the interface's own dipole and the other properties are unchecked.", "properties": {"barrier for holes": {"bar": "missed, with an error in a change of 0.63 eV, where 0.5 was allowed and predicting no change gives 1.03", "least_change_taken_as_resolved": "0.65 eV"}}, "failed": {"barrier for electrons": "an error in a change of 1.63 eV, against a bar of 0.50 and 1.60 for predicting no change"}}, "known_limit": "Against 12 measured cases on GaN and SiC, ten of this method's conduction edges were within about 0.8 eV, as often high as low. MgO's was about 3 eV too low, and that of an oxide of Al and Ti 1.5 eV too high. So a change in the barrier for electrons between insulators was no better than predicting none.", "caveats": ["By our own rule, a cell is partly crystallised if its cations' strongest Bragg peak is over half a perfect crystal's. Glassy ones have 0.15 to 0.4 of it, and some lie between.", "The hybrid's gaps of these glasses can miss those of real films by about 2 eV either way. Silica's is 9.9 eV against a measured 8.9 (Afanas'ev and Stesmans, 2000), and MgO's barriers on GaN are 2.3 eV for holes and 0.1 for electrons, against a measured 1.2 and 2.8 (Supardan and colleagues, 2019)."], "quench_ps": 14.4, "partly_crystallised": false, "density_g_cm3": 8.143, "optical_permittivity_zz": 4.596, "gap_ev": {"r2scan": 3.273, "hse06": 4.107, "dielectric_dependent_pbe0": 4.591, "dielectric_dependent_pbe0_with_vibrations": 4.468}, "cations": {"Ga": {"anions_around": 4.083, "median_bond_angstrom": 1.912}, "Hf": {"anions_around": 5.966, "median_bond_angstrom": 2.121}}, "largest_force_left_ev_angstrom": 0.033, "structure_from_learned_potential": {"lattice_angstrom": [[11.27, 0.0, 0.0], [0.0, 11.27, 0.0], [0.0, 0.0, 11.27]], "sites_fractional": [["Hf", 0.3077, 0.4723, 0.3448], ["Ga", 0.3745, 0.0099, 0.8028], ["Hf", 0.9284, 0.8654, 0.4861], ["O", 0.7634, 0.0102, 0.8537], ["Ga", 0.8796, 0.731, 0.9005], ["O", 0.1179, 0.0642, 0.9707], ["Ga", 0.1125, 0.0004, 0.6606], ["Hf", 0.4226, 0.6364, 0.8765], ["O", 0.4136, 0.1671, 0.7634], ["N", 0.1377, 0.6713, 0.0915], ["O", 0.0691, 0.7453, 0.3907], ["Hf", 0.1171, 0.2259, 0.0623], ["Hf", 0.5076, 0.2231, 0.14], ["O", 0.0801, 0.63, 0.7549], ["O", 0.8295, 0.4252, 0.8358], ["N", 0.0975, 0.415, 0.0555], ["O", 0.986, 0.2333, 0.9303], ["N", 0.3496, 0.6495, 0.2433], ["Ga", 0.7079, 0.6075, 0.4207], ["Hf", 0.9212, 0.4095, 0.9881], ["Ga", 0.6927, 0.624, 0.6966], ["Hf", 0.6126, 0.1389, 0.8401], ["O", 0.2495, 0.3184, 0.7401], ["O", 0.246, 0.7233, 0.8874], ["Hf", 0.7713, 0.1807, 0.0994], ["N", 0.6009, 0.58, 0.5487], ["O", 0.065, 0.9207, 0.1987], ["Ga", 0.0902, 0.5293, 0.1713], ["Hf", 0.08, 0.2444, 0.7614], ["O", 0.285, 0.7969, 0.5534], ["N", 0.7957, 0.9536, 0.5658], ["Hf", 0.64, 0.3809, 0.5908], ["N", 0.7887, 0.7408, 0.7654], ["N", 0.5237, 0.292, 0.9696], ["O", 0.3862, 0.3284, 0.2443], ["O", 0.277, 0.9006, 0.3227], ["Hf", 0.2466, 0.7388, 0.3909], ["O", 0.4691, 0.7905, 0.4145], ["Hf", 0.7971, 0.3057, 0.338], ["Hf", 0.2954, 0.1933, 0.3207], ["O", 0.7852, 0.4946, 0.6378], ["O", 0.8883, 0.3106, 0.1464], ["O", 0.746, 0.2352, 0.9362], ["N", 0.1459, 0.1425, 0.227], ["Hf", 0.9551, 0.4951, 0.7022], ["Hf", 0.4436, 0.9675, 0.3661], ["O", 0.8012, 0.1192, 0.2861], ["N", 0.1311, 0.495, 0.3267], ["N", 0.716, 0.2526, 0.4899], ["O", 0.812, 0.7534, 0.0611], ["Hf", 0.9782, 0.0626, 0.2863], ["O", 0.5594, 0.8057, 0.6717], ["O", 0.9682, 0.2549, 0.3732], ["O", 0.0241, 0.0105, 0.442], ["N", 0.2512, 0.3194, 0.4509], ["O", 0.4565, 0.744, 0.0198], ["O", 0.5449, 0.8681, 0.2199], ["N", 0.0309, 0.5147, 0.5398], ["O", 0.9988, 0.0772, 0.754], ["Hf", 0.0741, 0.3518, 0.476], ["Hf", 0.339, 0.2358, 0.6004], ["O", 0.8161, 0.4777, 0.38], ["O", 0.6556, 0.2884, 0.2112], ["Hf", 0.4613, 0.6984, 0.57], ["Hf", 0.9893, 0.781, 0.1235], ["Hf", 0.9376, 0.0296, 0.9161], ["N", 0.9986, 0.8547, 0.9458], ["O", 0.7494, 0.4868, 0.0444], ["O", 0.3595, 0.6522, 0.7102], ["O", 0.4689, 0.3455, 0.5681], ["O", 0.8419, 0.7024, 0.4643], ["O", 0.0613, 0.4181, 0.8309], ["Ga", 0.2966, 0.7293, 0.102], ["Hf", 0.7031, 0.9644, 0.2526], ["Hf", 0.9703, 0.5931, 0.3961], ["Hf", 0.473, 0.9355, 0.0624], ["O", 0.3725, 0.1029, 0.464], ["N", 0.506, 0.9906, 0.8951], ["O", 0.5854, 0.558, 0.8248], ["O", 0.3358, 0.5889, 0.4699], ["N", 0.6562, 0.64, 0.2675], ["N", 0.2322, 0.9346, 0.7726], ["O", 0.8993, 0.058, 0.0918], ["O", 0.2824, 0.2352, 0.0109], ["N", 0.404, 0.0762, 0.2151], ["Hf", 0.1997, 0.7547, 0.707], ["Ga", 0.7054, 0.0918, 0.5303], ["Ga", 0.5075, 0.7035, 0.2649], ["Hf", 0.1443, 0.5649, 0.9226], ["N", 0.3272, 0.498, 0.9249], ["O", 0.6279, 0.3086, 0.7507], ["O", 0.8629, 0.8966, 0.2985], ["O", 0.957, 0.5907, 0.952], ["N", 0.2866, 0.9003, 0.062], ["O", 0.9856, 0.316, 0.637], ["Ga", 0.2193, 0.9862, 0.1868], ["Ga", 0.7646, 0.6159, 0.1462], ["N", 0.624, 0.0661, 0.1101], ["O", 0.6194, 0.0707, 0.6745], ["Ga", 0.1711, 0.9046, 0.9352], ["Hf", 0.7068, 0.9016, 0.7135], ["Hf", 0.6632, 0.4095, 0.9014], ["Hf", 0.3611, 0.3242, 0.8883], ["O", 0.9316, 0.6133, 0.207], ["O", 0.0551, 0.851, 0.6237], ["O", 0.171, 0.1468, 0.6211], ["O", 0.6157, 0.0149, 0.3976]]}, "structure_after_r2scan": {"lattice_angstrom": [[11.278, -0.126, 0.01], [-0.126, 11.05, -0.107], [0.01, -0.107, 11.505]], "sites_fractional": [["Hf", 0.3116, 0.4706, 0.3451], ["Ga", 0.3799, 0.0116, 0.7956], ["Hf", 0.9302, 0.8644, 0.4877], ["O", 0.7647, 0.0186, 0.8585], ["Ga", 0.8768, 0.7279, 0.8998], ["O", 0.1219, 0.0646, 0.9643], ["Ga", 0.1131, 0.0026, 0.6619], ["Hf", 0.4198, 0.6425, 0.8657], ["O", 0.4116, 0.171, 0.7527], ["N", 0.1513, 0.6697, 0.0831], ["O", 0.0673, 0.7434, 0.4084], ["Hf", 0.1145, 0.2218, 0.0642], ["Hf", 0.5088, 0.2242, 0.1388], ["O", 0.0754, 0.6244, 0.7471], ["O", 0.8269, 0.4461, 0.8409], ["N", 0.0956, 0.4142, 0.0547], ["O", 0.9821, 0.2299, 0.9352], ["N", 0.3615, 0.6441, 0.24], ["Ga", 0.7132, 0.6133, 0.4263], ["Hf", 0.9164, 0.4101, 0.9909], ["Ga", 0.694, 0.6252, 0.6956], ["Hf", 0.6185, 0.1463, 0.8442], ["O", 0.245, 0.3167, 0.7412], ["O", 0.2436, 0.7274, 0.875], ["Hf", 0.7736, 0.1797, 0.099], ["N", 0.6044, 0.5858, 0.5513], ["O", 0.0601, 0.9085, 0.1991], ["Ga", 0.1041, 0.5309, 0.1695], ["Hf", 0.0782, 0.2432, 0.7761], ["O", 0.2796, 0.7908, 0.5471], ["N", 0.7939, 0.9507, 0.5689], ["Hf", 0.6388, 0.3793, 0.5941], ["N", 0.7848, 0.7462, 0.7701], ["N", 0.5236, 0.2936, 0.9685], ["O", 0.3864, 0.3277, 0.2442], ["O", 0.276, 0.8908, 0.3149], ["Hf", 0.2427, 0.7273, 0.3864], ["O", 0.4715, 0.7937, 0.4158], ["Hf", 0.793, 0.3033, 0.3371], ["Hf", 0.2934, 0.1916, 0.3187], ["O", 0.7847, 0.4926, 0.6375], ["O", 0.8849, 0.3178, 0.15], ["O", 0.749, 0.2533, 0.945], ["N", 0.1454, 0.137, 0.2238], ["Hf", 0.9528, 0.4846, 0.6964], ["Hf", 0.4406, 0.9683, 0.3615], ["O", 0.7987, 0.1169, 0.2781], ["N", 0.1506, 0.5359, 0.3226], ["N", 0.7138, 0.2519, 0.4897], ["O", 0.8149, 0.7563, 0.0632], ["Hf", 0.9749, 0.0563, 0.2865], ["O", 0.5528, 0.8162, 0.6763], ["O", 0.9642, 0.2484, 0.3697], ["O", 0.0259, 0.0145, 0.4404], ["N", 0.2416, 0.3163, 0.446], ["O", 0.4574, 0.7473, 0.0105], ["O", 0.5377, 0.8689, 0.2161], ["N", 0.0265, 0.4766, 0.5308], ["O", 0.0012, 0.071, 0.76], ["Hf", 0.0637, 0.3015, 0.5018], ["Hf", 0.3346, 0.2394, 0.5955], ["O", 0.8106, 0.4787, 0.3752], ["O", 0.6543, 0.2898, 0.214], ["Hf", 0.4611, 0.7034, 0.568], ["Hf", 0.9968, 0.7675, 0.1099], ["Hf", 0.9398, 0.0239, 0.9184], ["N", 0.0039, 0.8507, 0.9404], ["O", 0.7456, 0.4948, 0.0497], ["O", 0.3569, 0.6526, 0.7024], ["O", 0.4659, 0.3495, 0.5671], ["O", 0.8537, 0.6928, 0.4767], ["O", 0.0533, 0.4181, 0.8353], ["Ga", 0.3085, 0.726, 0.1054], ["Hf", 0.7009, 0.9568, 0.2543], ["Hf", 0.9775, 0.5801, 0.3972], ["Hf", 0.4729, 0.9374, 0.0584], ["O", 0.3683, 0.1024, 0.4625], ["N", 0.5032, 0.001, 0.896], ["O", 0.5819, 0.5635, 0.8212], ["O", 0.3492, 0.586, 0.4664], ["N", 0.6707, 0.6664, 0.2785], ["N", 0.2339, 0.9382, 0.7657], ["O", 0.906, 0.0612, 0.0908], ["O", 0.2777, 0.2413, 0.0061], ["N", 0.404, 0.0765, 0.2152], ["Hf", 0.1964, 0.7529, 0.6989], ["Ga", 0.7048, 0.0881, 0.5321], ["Ga", 0.5138, 0.7047, 0.2703], ["Hf", 0.1454, 0.5651, 0.9178], ["N", 0.3264, 0.5006, 0.9169], ["O", 0.6292, 0.3154, 0.754], ["O", 0.8578, 0.8989, 0.3123], ["O", 0.9615, 0.599, 0.9649], ["N", 0.2865, 0.9, 0.0596], ["O", 0.9687, 0.2982, 0.659], ["Ga", 0.2158, 0.9785, 0.1853], ["Ga", 0.77, 0.6213, 0.156], ["N", 0.6234, 0.0657, 0.1091], ["O", 0.625, 0.0771, 0.6802], ["Ga", 0.1776, 0.9016, 0.9291], ["Hf", 0.7054, 0.9064, 0.7165], ["Hf", 0.6604, 0.4219, 0.906], ["Hf", 0.3627, 0.3224, 0.8853], ["O", 0.937, 0.6131, 0.2109], ["O", 0.0523, 0.8516, 0.6252], ["O", 0.1533, 0.1573, 0.6105], ["O", 0.6157, 0.0123, 0.3961]]}, "run_times": ["r²SCAN and HSE06 on the channel's crystal in our DFT code (4 atoms): 11 s on 16 vCPUs (Intel Xeon).", "melt, quench and vibrations of the glass with PET-MAD, 6 runs (107 atoms): 1,888 to 2,049 s each on 4 vCPUs (AMD EPYC).", "r²SCAN relaxation of the glass in our DFT code, 6 runs (107 atoms): 468 to 764 s each on 16 vCPUs (Intel Xeon).", "levels of the glass in our DFT code, once with HSE06 and twice with dielectric-dependent PBE0, 6 runs (107 atoms): 777 to 1,648 s each on 16 vCPUs (Intel Xeon).", "melt and quench of the insulator on the channel with PET-MAD, 10 runs (288 atoms): 1,226 to 1,923 s each on 16 vCPUs (AMD EPYC, Intel Xeon).", "r²SCAN relaxation of the stack in our DFT code, 10 runs (378 atoms): 568 to 1,302 s each on 16 vCPUs (Intel Xeon)."]}